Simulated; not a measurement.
{"formula": "Ti3AuZn2", "space_group": "P4/mmm", "property": "orbital make-up of the electronic states", "method": {"name": "r²SCAN, with Löwdin's projections of the states", "program": "our DFT code", "known_error": "In our tests on 61 crystals, our DFT code and VASP agreed within 0.05 eV on a centre and 1 point on a share nine times in ten, but another choice of orbitals often changes a share by 10 to 60% of itself, and typically moves a centre by 0.1 eV, or by 0.3 for an early metal's d and 0.7 for a metal's p."}, "notes": ["Our DFT code projects the states on free atoms' orbitals, made orthogonal by Löwdin's method, and our own script averages over energy, so counts and shares are approximate.", "A shell's centre is the mean energy of the middle 80% of its filled states, over all its element's atoms, and its marks are the means around their 10% and 90% points. Its count includes its share of the bonds, so a formally empty shell has one too.", "In our tests against measurement (in arXiv:1505.05245 and arXiv:2007.11150), r²SCAN put the d states of Zn and Cd 1.6 to 3.2 eV too high.", "Energies are from the Fermi level, and states are counted down to −12 eV, or −17 for Ti 3d and Zn 3d. A shell may have gaps between its marks, so its centre is a mean and needn't be a level. Weight in a distant band can pull a mark far out, and the centre too.", "Densities of states are of both spins, and are converged to about 5%, except beside narrow peaks and in dips. Those at the Fermi level are averaged over about 0.1 eV, so beside a steep edge they take in its tail.", "The rest of the states lies in shells that aren't named, such as most elements' outer s, or in no orbital, as between the atoms. Most metals' empty p shells aren't projected on, so their neighbours' counts and shares take in part of that weight.", "These states are calculated without spin–orbit coupling, which would split Au 5d.", "The remaining notes are on the crystal's structure and ground state.", "r²SCAN can give a metal moments that are too large, or that the real one lacks, and can choose the wrong order."], "caution": "The crystal's structure or ground state is in some doubt; see the notes after the results.", "values": {"filled_shells": {"Ti 3d": {"electrons_per_atom": 3.1, "centre_eV": -1.45, "lower_mark_eV": -4.8, "upper_mark_eV": -0.3}, "Au 5d": {"electrons_per_atom": 9.6, "centre_eV": -5.33, "lower_mark_eV": -6.6, "upper_mark_eV": -3.5}, "Zn 3d": {"electrons_per_atom": 9.9, "centre_eV": -7.15, "lower_mark_eV": -7.4, "upper_mark_eV": -6.8}}, "states_at_the_fermi_level_per_eV_per_atom": 0.52, "mean_states_per_eV_per_atom_in_ranges_from_the_fermi_level": {"−1.5 to 0 eV": 0.87, "−0.3 to 0 eV": 0.65, "0 to 0.3 eV": 0.49, "0 to 1.5 eV": 0.76}, "shares_at_the_fermi_level_percent": {"Ti 3d": 79, "Au 5d": 4, "Zn 3d": 1, "the rest": 16}, "states_at_the_fermi_level_per_eV_per_atom_of_its_element": {"Ti 3d": 0.82, "Au 5d": 0.12, "Zn 3d": 0.016}}, "structure": {"cell": {"a": 2.858, "c": 11.683}, "sites": [["Ti", "1a", 0, 0, 0], ["Ti", "2g", 0, 0, 0.3255], ["Au", "1d", 0.5, 0.5, 0.5], ["Zn", "2h", 0.5, 0.5, 0.1635]], "relaxed_in": "r²SCAN", "starting_structure": "a calculated one from the Alexandria database"}, "ground_state": {"method": "r²SCAN", "program": "our DFT code", "energy_above_hull_meV_per_atom": 41, "magnetic_order": "antiferromagnetic", "kind_of_order_is_decided_in_this_method": false}, "notes_on_the_results": {"notes": ["Within 1.5 eV of the Fermi level the density of states, per eV and atom and averaged over about 0.1 eV, is highest (1.13) at +0.75 eV. Within 1.5 eV of the Fermi level it is lowest (0.49) at +0.15 eV.", "The remaining notes are on the crystal's structure and ground state.", "The magnetic order is undecided, since the lowest states are too close to rank with confidence."]}, "run_times": {"this_property": ["Our DFT code, r²SCAN single point with density of states (12 atoms, 432 k-points, 1,587-point k-mesh for the density of states, spin-polarised): 36 s on 16 vCPUs (AMD EPYC)."]}}